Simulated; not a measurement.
{"stack_from_the_bottom_up": "Cu(111) | Al3Hf(112)", "subject": "The electrical resistance and the adhesion of a clean, sharp join of two conductors, as at the floor of a via in a chip's wiring.", "series": ["Sharp joins with Cu(111) (what changes is the other conductor, and with it the match of the lattices)", "Sharp joins with Al3Hf(112) (what changes is the other conductor, and with it the match of the lattices)"], "method": {"structure": "Plane-wave PAW r²SCAN in our DFT code, at 0 K, with a smooth cutoff centred on 450 eV and no spin–orbit coupling. The slab has 135 atoms and 85 Å², with vacuum beyond it and a dipole correction. Its crystals share one plane lattice, at which each bulk was relaxed along the normal. Each lead's outer planes keep that bulk's spacing, and the upper ones move as one block. The rest was relaxed with 10 k-points in the plane and 0.2 eV of Gaussian smearing, without spin.", "search": "The learned potentials PET-MAD-XS and PET-MAD proposed forms, in 360 relaxations and short anneals. Those varied each crystal's translation and twin, and the number of each lead's atoms at its face (by whole formula units), which come from or go to its bulk. 2 of 2 independent searches ended within 0.01 J/m² of PET-MAD's lowest. r²SCAN relaxed 7 forms, and the lowest that kept both leads' crystals whole is given. The faces, their terminations and orientation, and the repeat were chosen, and not searched. The interfaces were kept sharp, so mixing and reaction weren't tried.", "resistance": "Landauer transmission at zero bias between two semi-infinite perfect crystals, from plane-wave PAW DFT in our DFT code, in r²SCAN, PBEsol, LAK (the meta-GGA of Lebeda, Aschebrock and Kümmel) and PBEsol+SOC (with spin–orbit coupling), all on one structure. The junction's potential comes from a slab of 258 atoms, with about 15 Å or more of each crystal, k-points that span 38 Å or more, a Gaussian smearing of 0.1 eV and no search for lower electronic states. Each crystal's potential comes from a bulk run of its own. The plane waves fade out smoothly around 450 eV in r²SCAN, 360 eV in PBEsol, 570 eV in LAK and 360 eV in PBEsol+SOC. The conductance per area, G, is averaged over the electrons' energies at 300 K, with the atoms at rest, and is summed over 72 inequivalent k-points in r²SCAN, on a fixed mesh of 14×10. With G₁ and G₂ the perfect crystals' ballistic conductances, the specific resistance is 1/G − (1/G₁ + 1/G₂)/2, a formula that takes the arriving electrons' directions to be randomised. 1 fΩ m² is 10⁻¹⁵ Ω m².", "adhesion": "The work of adhesion parts two materials. A bare lead is left with a perfect, pure face, for which any atoms come from or go to its bulk. Each half keeps the stack's plane lattice, and was shaken and relaxed by r²SCAN, with no search for reconstructions. The energies are single points with 20 k-points and 0.15 eV of smearing, extrapolated to none, each with a search for lower electronic states, which tries other magnetic orders in r²SCAN only. PBEsol and RPBE use r²SCAN's structures, scaled evenly to their own mean volume of the two leads."}, "checks_and_errors": {"resistance": "This method missed its lab check. On sharp joins of 27 pairs of elemental metals, the main method differed from the resistances measured in cold, mostly sputtered multilayers by a factor of 1.8 on average, with 16 too high, and several off by over threefold. A magnet counted by a quarter of the sum of its two spins' resistances. Without the 4 pairs that mix most in those samples the mean factor was 1.6. Where two pairs' measurements differ by over 75%, it ordered them rightly 83% of the time. Through a layer of h-BN it was many orders of magnitude under the one measurement, whose transferred sheet may not have been in clean contact. We found no usable measurement for a conducting liner, a residue or a compound's join. As a second code, SIESTA with TBtrans repeated 88 of our smaller junctions in PBEsol, on the same structures and by the same formula. Of those, 53 had a liner or residue, and 81 were drawn at random. It gave no result on 2 more. It hadn't finished 2 more. Our DFT code's whole resistance differed from SIESTA's by a median 1.9%, and by at most 17%.", "adhesion": "Works of adhesion missed our lab check, on 12 similar pairs, nearly all with Cu. Clean cells at 0 K differed from the measurements, most of which were made hot, by 99% of their size on average (10 too high).", "our_tests_of_these_stacks": "In 12 stacks, longer leads with refined k-points moved the resistance by under 4%, but by 9% through graphene. In eight, denser k-points moved the work by under 1%. Relaxing 4 Å more of each lead moved the work by up to 3%, and the resistance by up to 4% in six joins and by 5, 9 and 21% through three crystalline films. In 12 joins drawn at random, a search of twice the effort from another seed found a form over 0.01 J/m² lower once, by 0.02 J/m². Another orientation can change both values far more. ", "limits": "A real join is often rough, mixed or contaminated. A small repeat has no widely spaced misfit dislocations, and fixes the crystals' orientation and strain."}, "layers_in_r²SCAN": {"lower Cu": {"crystal": "fcc", "surface_cells": 15, "principal_strains_in_the_plane_percent": [3.0, -0.6], "strain_along_the_normal_percent": -0.9}, "upper Al3Hf": {"crystal": "D022", "surface_cells": 3, "principal_strains_in_the_plane_percent": [0.6, -2.9], "strain_along_the_normal_percent": 0.2, "least_angle_between_its_closest_rows_and_those_of_the_crystal_below_deg": 11}, "atoms_added_to_the_lower_and_the_upper_lead's_perfect_face": [0, 0]}, "resistance": {"by_method": {"r²SCAN": {"specific_resistance_fOhm_m2": 1.37, "conductance_per_fOhm_m2": 0.3508, "perfect_crystal's_ballistic_conductance_per_fOhm_m2": {"lower Cu": 1.11, "upper Al3Hf": 0.486}, "percent_of_channels_reflected": {"lower Cu": 68.5, "upper Al3Hf": 27.8}, "percent_that_must_reflect_for_want_of_a_channel_at_the_same_wavevector_of_this_cell": {"lower Cu": 56.0, "upper Al3Hf": 0.0}, "change_in_the_resistance_on_every_other_k_point_percent": 0.3}, "PBEsol": {"specific_resistance_fOhm_m2": 1.38, "conductance_per_fOhm_m2": 0.3496, "perfect_crystal's_ballistic_conductance_per_fOhm_m2": {"lower Cu": 1.11, "upper Al3Hf": 0.485}, "percent_of_channels_reflected": {"lower Cu": 68.5, "upper Al3Hf": 27.9}, "percent_that_must_reflect_for_want_of_a_channel_at_the_same_wavevector_of_this_cell": {"lower Cu": 57.0, "upper Al3Hf": 0.0}, "change_in_the_resistance_on_every_other_k_point_percent": 0.0}, "LAK": {"specific_resistance_fOhm_m2": 1.36, "conductance_per_fOhm_m2": 0.353, "perfect_crystal's_ballistic_conductance_per_fOhm_m2": {"lower Cu": 1.11, "upper Al3Hf": 0.489}, "percent_of_channels_reflected": {"lower Cu": 68.3, "upper Al3Hf": 27.8}, "percent_that_must_reflect_for_want_of_a_channel_at_the_same_wavevector_of_this_cell": {"lower Cu": 56.0, "upper Al3Hf": 0.0}, "change_in_the_resistance_on_every_other_k_point_percent": 0.7}, "PBEsol+SOC": {"specific_resistance_fOhm_m2": 1.39, "conductance_per_fOhm_m2": 0.3471, "perfect_crystal's_ballistic_conductance_per_fOhm_m2": {"lower Cu": 1.11, "upper Al3Hf": 0.479}, "percent_of_channels_reflected": {"lower Cu": 68.8, "upper Al3Hf": 27.6}, "percent_that_must_reflect_for_want_of_a_channel_at_the_same_wavevector_of_this_cell": {"lower Cu": 57.0, "upper Al3Hf": 0.0}, "change_in_the_resistance_on_every_other_k_point_percent": -0.6}}, "range_across_methods_as_percent_of_their_mean": 2.0, "what_it_adds_to_a_via_of_10_by_10_nm_in_r²SCAN_ohm": 13.7, "specific_resistance_if_the_join_scattered_every_electron_at_random_from_r²SCAN's_leads_fOhm_m2": 1.48}, "adhesion": {"lower Cu | upper Al3Hf": {"work_of_adhesion_J_m2": {"r²SCAN": 2.81, "PBEsol": 2.99, "RPBE": 2.2}, "work_functions_of_the_parted_faces_in_r²SCAN_eV": {"lower half": 4.8, "upper half": 4.04}}}, "other_low_forms": [{"r²SCAN_energy_over_the_given_form_J_m2": 0.029, "atoms_added_to_the_lower_and_the_upper_lead's_perfect_face": [-1, 0], "r²SCAN_specific_resistance_fOhm_m2": 1.33}], "bonds_and_charges_in_r²SCAN": {"lower Cu | upper Al3Hf": {"spacing_of_the_two_first_layers_A": 2.19, "their_ranges_of_heights_A": [0.48, 0.24], "pairs_of_the_two_materials": {"Cu-Al": {"shortest_A": 2.38, "within_3.04_A": {"per_nm2": 31.8, "mean_A": 2.65}}, "Cu-Hf": {"shortest_A": 2.51, "within_3.32_A": {"per_nm2": 11.8, "mean_A": 2.85}}}, "atoms_at_the_interface": {"lower Cu": {"Cu": {"atoms": 15}}, "upper Al3Hf": {"Hf": {"atoms": 3}, "Al": {"atoms": 9}}}}, "the leads' deeper relaxed planes": {"lower Cu": {"Cu": {"atoms": 30}}, "upper Al3Hf": {"Hf": {"atoms": 6}, "Al": {"atoms": 18}}}}, "structure": {"about": "The relaxed slab. Its first 30 atoms and its next 24 are perfect crystal, which the lower and the upper lead continue.", "cell_A": [[7.6025, 0.0, 0.0], [-4.1423, 11.1788, 0.0], [0.0, 0.0, 33.0]], "atoms_A": [["Cu", 2.601, 3.084, 8.546], ["Cu", 1.266, 5.32, 8.546], ["Cu", -0.069, 7.556, 8.546], ["Cu", -1.405, 9.792, 8.546], ["Cu", 1.402, 0.848, 8.546], ["Cu", 0.067, 3.084, 8.546], ["Cu", -1.268, 5.32, 8.546], ["Cu", -2.604, 7.556, 8.546], ["Cu", 3.664, 9.792, 8.546], ["Cu", 6.471, 0.848, 8.546], ["Cu", 5.135, 3.084, 8.546], ["Cu", 3.8, 5.32, 8.546], ["Cu", 2.465, 7.556, 8.546], ["Cu", 1.129, 9.792, 8.546], ["Cu", 3.936, 0.848, 8.546], ["Cu", 1.351, 3.855, 6.5], ["Cu", 0.016, 6.091, 6.5], ["Cu", -1.32, 8.327, 6.5], ["Cu", -2.655, 10.563, 6.5], ["Cu", 0.152, 1.62, 6.5], ["Cu", -1.183, 3.855, 6.5], ["Cu", 5.084, 6.091, 6.5], ["Cu", 3.749, 8.327, 6.5], ["Cu", 2.413, 10.563, 6.5], ["Cu", 5.22, 1.62, 6.5], ["Cu", 3.885, 3.855, 6.5], ["Cu", 2.55, 6.091, 6.5], ["Cu", 1.214, 8.327, 6.5], ["Cu", -0.121, 10.563, 6.5], ["Cu", 2.686, 1.62, 6.5], ["Hf", 2.56, 5.692, 23.959], ["Hf", 6.475, 1.966, 23.959], ["Hf", -1.355, 9.419, 23.959], ["Al", 4.518, 3.829, 23.959], ["Al", 0.83, 0.103, 23.959], ["Al", 0.603, 7.555, 23.959], ["Al", 3.655, 1.036, 23.957], ["Al", 3.427, 8.489, 23.957], ["Al", -0.26, 4.763, 23.957], ["Al", 1.693, 2.896, 23.961], ["Al", 1.466, 10.348, 23.961], ["Al", -2.222, 6.622, 23.961], ["Hf", 5.559, 4.86, 26.313], ["Hf", 1.872, 1.134, 26.313], ["Hf", 1.644, 8.587, 26.313], ["Al", -0.086, 2.997, 26.313], ["Al", -0.313, 10.45, 26.313], ["Al", 3.602, 6.724, 26.313], ["Al", 6.654, 0.205, 26.311], ["Al", -1.176, 7.657, 26.311], ["Al", 2.739, 3.931, 26.311], ["Al", 4.692, 2.064, 26.315], ["Al", -3.138, 9.516, 26.315], ["Al", 0.777, 5.79, 26.315], ["Cu", 6.407, 0.883, 14.762], ["Cu", 5.174, 2.953, 14.748], ["Cu", 3.798, 5.094, 14.638], ["Cu", 2.315, 7.531, 14.612], ["Cu", 0.898, 9.746, 14.702], ["Cu", 3.725, 0.625, 14.692], ["Cu", 2.666, 2.827, 14.723], ["Cu", 1.371, 5.278, 14.807], ["Cu", -0.244, 7.502, 14.735], ["Cu", -1.778, 9.611, 14.737], ["Cu", 1.244, 0.767, 14.358], ["Cu", 0.175, 3.087, 14.837], ["Cu", -1.231, 5.261, 14.745], ["Cu", 4.756, 7.366, 14.786], ["Cu", 3.372, 9.81, 14.77], ["Cu", 5.072, 1.515, 12.67], ["Cu", 3.826, 3.73, 12.624], ["Cu", 2.508, 6.002, 12.622], ["Cu", 1.087, 8.273, 12.634], ["Cu", -0.297, 10.456, 12.614], ["Cu", 2.584, 1.539, 12.533], ["Cu", 1.31, 3.789, 12.703], ["Cu", -0.006, 6.01, 12.671], ["Cu", -1.447, 8.218, 12.654], ["Cu", -2.812, 10.425, 12.556], ["Cu", -0.034, 1.616, 12.572], ["Cu", -1.251, 3.79, 12.695], ["Cu", 5.038, 5.999, 12.66], ["Cu", 3.649, 8.259, 12.659], ["Cu", 2.258, 10.527, 12.658], ["Cu", 3.862, 2.31, 10.563], ["Cu", 2.539, 4.54, 10.589], ["Cu", 1.212, 6.786, 10.589], ["Cu", -0.147, 9.005, 10.583], ["Cu", 2.641, 0.063, 10.558], ["Cu", 1.307, 2.331, 10.579], ["Cu", 0.011, 4.54, 10.617], ["Cu", -1.313, 6.766, 10.604], ["Cu", -2.674, 8.991, 10.563], ["Cu", 0.107, 0.087, 10.578], ["Cu", 6.358, 2.331, 10.581], ["Cu", 5.074, 4.548, 10.6], ["Cu", 3.749, 6.78, 10.6], ["Cu", 2.394, 9.026, 10.607], ["Cu", 5.174, 0.073, 10.589], ["Hf", 1.215, 8.204, 16.953], ["Hf", 5.085, 4.501, 16.96], ["Hf", 1.406, 0.764, 16.864], ["Al", 3.065, 6.282, 16.719], ["Al", -0.841, 2.345, 16.945], ["Al", -0.694, 10.118, 16.793], ["Al", 2.177, 3.611, 16.937], ["Al", 2.052, 10.865, 16.9], ["Al", -1.575, 7.273, 16.944], ["Al", 0.212, 5.394, 16.956], ["Al", 4.129, 1.739, 16.878], ["Al", 4.075, 9.069, 16.939], ["Hf", 4.158, 7.338, 19.193], ["Hf", 0.438, 3.616, 19.22], ["Hf", 0.258, 11.095, 19.222], ["Al", -1.484, 5.5, 19.287], ["Al", 2.415, 1.768, 19.244], ["Al", 2.219, 9.217, 19.284], ["Al", 5.24, 2.714, 19.277], ["Al", -2.553, 10.165, 19.228], ["Al", 1.342, 6.433, 19.251], ["Al", 3.289, 4.561, 19.251], ["Al", 7.229, 0.82, 19.26], ["Al", -0.596, 8.308, 19.262], ["Hf", -0.436, 6.531, 21.605], ["Hf", 3.472, 2.799, 21.595], ["Hf", 3.255, 10.258, 21.601], ["Al", 1.523, 4.67, 21.582], ["Al", 5.436, 0.94, 21.594], ["Al", -2.389, 8.398, 21.573], ["Al", 0.657, 1.874, 21.601], ["Al", 0.438, 9.326, 21.608], ["Al", 4.344, 5.596, 21.602], ["Al", -1.309, 3.738, 21.616], ["Al", 2.607, 0.009, 21.599], ["Al", 2.382, 7.461, 21.608]]}, "run_times": ["r²SCAN relaxation of a bulk crystal, in our DFT code (1 atoms): 5 s on 8 vCPUs (AMD EPYC).", "r²SCAN relaxation of a bulk crystal, in our DFT code (4 atoms): 28 s on 16 vCPUs (Intel Xeon).", "r²SCAN relaxation of the bulk crystals on their common plane lattice, in our DFT code (4 atoms): 66 s on 16 vCPUs (AMD EPYC).", "search for the stack's forms with the learned potentials PET-MAD-XS and PET-MAD, 2 runs (135 atoms): 441 to 507 s each on 16 vCPUs (AMD EPYC, Intel Xeon).", "r²SCAN relaxation of the stack, in our DFT code, 7 runs (132 to 135 atoms): 213 to 4,191 s each on 16 vCPUs (AMD EPYC, Intel Xeon).", "r²SCAN single point of a strained bulk crystal, in our DFT code (1 atoms): 48 s on 16 vCPUs (AMD EPYC).", "r²SCAN single point, in our DFT code, 2 runs (134 to 135 atoms): 74 to 75 s each on one H100.", "r²SCAN relaxation of one of the parted halves, in our DFT code, 2 runs (60 to 75 atoms): 61 to 76 s each on 16 vCPUs (AMD EPYC).", "r²SCAN single point, in our DFT code, 2 runs (60 to 75 atoms): 418 to 597 s each on 16 vCPUs (AMD EPYC).", "PBEsol relaxation of a bulk crystal, in our DFT code (1 atoms): 5 s on 8 vCPUs (AMD EPYC).", "PBEsol relaxation of a bulk crystal, in our DFT code (4 atoms): 28 s on 16 vCPUs (AMD EPYC).", "PBEsol single point, in our DFT code, 2 runs (60 to 75 atoms): 269 to 372 s each on 16 vCPUs (AMD EPYC, Intel Xeon).", "RPBE relaxation of a bulk crystal, in our DFT code (1 atoms): 5 s on 8 vCPUs (AMD EPYC).", "RPBE relaxation of a bulk crystal, in our DFT code (4 atoms): 25 s on 16 vCPUs (AMD EPYC).", "RPBE single point, in our DFT code, 2 runs (60 to 75 atoms): 185 to 309 s each on 16 vCPUs (AMD EPYC).", "PBEsol single point, in our DFT code (135 atoms): 502 s on 32 vCPUs (AMD EPYC).", "RPBE single point, in our DFT code (135 atoms): 420 s on 32 vCPUs (AMD EPYC).", "r²SCAN transmission in our DFT code, 2 runs (257 to 258 atoms): 125 to 133 s each on one H100.", "PBEsol transmission in our DFT code (258 atoms): 100 s on one H100.", "LAK transmission in our DFT code (258 atoms): 225 s on one H100.", "PBEsol+SOC transmission in our DFT code (258 atoms): 601 s on one H100."]}